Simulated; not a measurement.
{"formula": "Rh2TaGa", "space_group": "I4/mmm", "property": "relaxed structure and formation energy", "method": {"name": "r²SCAN", "program": "dft", "known_error": "On alloys and other crystals with few anions or none in our tests, it missed measured formation enthalpies by 0.05 eV per atom and volumes by 1.5% on average. Its competing phases and elements may have used one too. Put on one zero, their energies agreed within 0.13 meV per atom in nine of ten, but about one magnetic run in fifty ended in another state."}, "notes": ["A learned potential took the relaxation's first steps, and DFT finished it. No distortion of lower symmetry was looked for, except any that an order of spins or orbitals brings, so the crystal may be unstable against one.", "The values with spin–orbit coupling rest on a further run, with no atom moved. All the others leave it out.", "The hull is built from a list of measured and predicted phases of these elements, in the same method. Most of those were relaxed by a learned potential and then loosely by DFT, which in a few left the potential's cell as it was.", "In our tests the cohesive energies of 22 transition metals missed by 0.4 eV per atom on average, and a compound carries its elements' errors in proportion.", "The states at the Fermi level are averaged over about 0.1 eV.", "The formation energy is relative to fcc Rh, bcc Ta and α-Ga."], "structure": {"cell": {"a": 4.004, "c": 7.315}, "sites": [["Rh", "4d", 0, 0.5, 0.25], ["Ta", "2a", 0, 0, 0], ["Ga", "2b", 0, 0, 0.5]], "relaxed_in": "r²SCAN", "before_relaxation": {"source": "a calculated one from the Open Quantum Materials Database", "space_group": "I4/mmm", "cell": {"a": 4.04, "c": 7.356}, "sites": [["Rh", "4d", 0, 0.5, 0.25], ["Ta", "2a", 0, 0, 0], ["Ga", "2b", 0, 0, 0.5]]}}, "values": {"formation_energy_eV_per_atom": -0.717, "energy_above_hull_meV_per_atom": 0, "cohesive_energy_eV_per_atom": 6.14, "band_gap_eV": 0.0, "states_at_fermi_level_per_eV_per_atom": 0.28, "unenhanced_sommerfeld_coefficient_mJ_per_K2_per_mol_of_atoms": 0.67, "density_g_per_cm3": 12.92, "volume_Å3_per_atom": 14.66, "magnetic_order": "none", "formation_energy_with_spin_orbit_eV_per_atom": -0.719, "band_gap_with_spin_orbit_eV": 0.0, "states_at_fermi_level_with_spin_orbit_per_eV_per_atom": 0.26, "dimensions_of_bonding": 3, "is_polar": false, "nearest_neighbours_Å": {"Rh–Ga": 2.71, "Rh–Ta": 2.71}, "neighbours": {"Rh": "4 Ta at 2.71 Å, 4 Ga at 2.71 Å and 4 Rh at 2.83 Å [cuboctahedron]", "Ta": "8 Rh at 2.71 Å and 4 Ga at 2.83 Å [cuboctahedron]", "Ga": "8 Rh at 2.71 Å and 4 Ta at 2.83 Å [cuboctahedron]"}, "lowest_mixture_of_other_formulas": [{"formula": "TaRh3Ga2", "space_group": "P4/mmm", "share_of_atoms": 0.457, "formation_energy_eV_per_atom": -0.7, "structure_is_from": "Alexandria"}, {"formula": "Ta2Rh5Ga", "space_group": "Pbam", "share_of_atoms": 0.435, "formation_energy_eV_per_atom": -0.714, "structure_is_by_analogy": true}, {"formula": "Ta3Ga2", "space_group": "P4/mbm", "share_of_atoms": 0.109, "formation_energy_eV_per_atom": -0.364, "structure_is_from": "the Materials Project"}], "energy_above_that_mixture_meV_per_atom": -47}, "notes_on_the_results": {"notes": ["Learned potentials relaxed some other structures of this formula and put them higher, and DFT didn't calculate them. The nearest is in space group Fm-3m, and is estimated to lie about 110 meV per atom higher.", "The relaxed crystal is itself among the listed phases, one from OQMD.", "No lower state came from starting with parallel spins.", "Its electrons could fill whole bands, but these overlap the next by at least 0.74 eV."]}, "run_times": {"relaxation_and_ground_state": ["The learned potential PET-MAD, first guess at the structure, which DFT may not use (4 atoms): 11 s on 4 vCPUs (AMD EPYC).", "r²SCAN single point, 4 runs (4 atoms): from 6 s (144 k-points, spin-polarised) to 9 s (576 k-points, spin-polarised, light settings) on 4 vCPUs (AMD EPYC), summing to 30 s.", "r²SCAN relaxation (4 atoms, 9×9×9 k-mesh, 4 steps): 9 s on 4 vCPUs (AMD EPYC).", "r²SCAN relaxation (4 atoms, 3,456 k-points, 5 steps): 11 s on 16 vCPUs (AMD EPYC).", "r²SCAN single point with band energies (4 atoms, 800 k-points, bands at 301 k-points): 13 s on 4 vCPUs (AMD EPYC).", "r²SCAN single point with density of states (4 atoms, 14×14×14 k-mesh): 14 s on 4 vCPUs (AMD EPYC).", "r²SCAN+SOC single point with density of states (4 atoms, 14×14×14 k-mesh): 14 s on 16 vCPUs (AMD EPYC).", "Together these used 12 vCPU-minutes."]}}